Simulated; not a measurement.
{"subject": "A step of wet etching: the Sn–N bond of Sn(OH)₃–NHSn(OH)₃, attacked in water by water, with 3 further water molecules", "context": "The cluster is a free molecule that stands for one site of the oxidised surface of a nitride of Sn, with no lattice to hold it. A metal starts with at most four neighbours here, fewer than it has in many solids, and so may react far more easily than its film. Its levels include its uptake of water, which is taken to be fast, so they aren't like for like with a nonmetal's. It can take up only the case's own few waters, which it shares with any second metal, so it may still have too few. The etchant is met in rinses and every aqueous bath. Clusters and etchants are crossed systematically, so this needn't be a workable etch, and one step's rate isn't a film's etch rate.", "cluster_smiles": "[OH][Sn]([OH])([OH])[NH:2][Sn:1]([OH])([OH])[OH]", "etchant_smiles": "[OH2:3]", "numbered_atoms": "1 is the centre, 2 leaves it, and 3 or an atom like it attacks. Protons on N, O, S and halogens are free to move, so the names are of the starting forms.", "total_charge": 0, "method": {"search": "A learned potential (OrbMol-v2), with a correction for the solvent that we fitted to DFT, searched at random for the complexes, intermediates and saddles, with protons passing directly or by way of the other molecules. It kept only paths on which the named etchant breaks the named bond, though a water may bind the centre too, and which leave the cluster's other bonds whole. So an attack by another of the molecules, on another bond or on a capping group may be faster. It also left out structures with a further bridge to a metal, which can be much lower. Most of that search ran on a quicker network that we taught to copy the potential, which then refined the lowest. A second search tried more of the waters on each metal, and other ways of sharing them and their protons, at the minima and saddles of the likelier paths, and a third did so again at those that then seemed to decide the barrier. DFT converged those that seemed clearly lower, and ωB97M-V chose among them. B3LYP-D4 binds each of a metal's ligands about 10 kJ/mol more weakly than ωB97M-V. That, and its liking for H₃O⁺, were then allowed for in choosing those forms, the paths and the side wells. All structures are closed shells, so no path by way of radicals, or of the solid's own electrons and holes, was searched.", "structures_and_vibrations": "B3LYP-D4 in PySCF, in a C-PCM continuum of water with SMD's radii (but at least 2 Å for metals), then converged the lowest candidates, followed each saddle downhill to both its ends by relaxations in short steps, and gave the vibrations, by differences of its forces. Its basis is def2-SVP on H to F, and def2-TZVP on heavier atoms without the main groups' f functions, with diffuse functions on N, chalcogens and halogens. Every structure, vibration and energy here is from DFT or beyond. ", "energies": "Final energies are single points by PySCF, in the def2-TZVPD basis with density fitting, in SMD's continuum of water at 25 °C, with SMD18's radii for Br and I and at least 2 Å for each metal. Elements past Kr have def2's scalar-relativistic core potentials, and there is no other relativity, no spin–orbit coupling and no counterpoise correction. The second continuum is C-PCM, with 1.2 times the van der Waals radii (1.32 Å for H, and at least 2.4 Å for metals) and no surface tensions. The values in a vacuum are on the same structures. There most ions with two or more negative charges don't bind their last electrons, which only the basis holds in. CCSD(T) is a composite estimate of its basis limit in a vacuum, with ωB97M-V's solvation energy added: Hartree–Fock in quadruple zeta, MP2's correlation extrapolated from triple and quadruple zeta (both by PySCF), and Psi4's DLPNO-CCSD(T) less its local MP2 in triple zeta, with its normal cut-offs, but for a tight one on pairs and looser ones on triples. The bases are jun-cc-pV(n+d)Z for H, B to F and Al to Cl, cc-pwCVnZ for the d block, and aug-cc-pwCVnZ less its highest diffuse shell for the heavier p block, with core potentials from Cu on. The d block's outer cores and the heavier p block's d shells are correlated, and other cores are frozen. On 14 small reactions of ours, the local approximation was 0.014 eV (0.6% of their mean size) from canonical CCSD(T) on average, and at most 0.04 eV (3%), and bound every complex a little too weakly.", "charges_and_bond_orders": "Charges, Wiberg's bond orders (both in intrinsic atomic orbitals) and frontier levels are ωB97M-V's in SMD. Atoms are numbered by their lines in that point's own structure, and angles are in degrees.", "free_energies": "A free energy adds to each method's energy the zero-point and thermal terms of a rigid rotor and harmonic oscillator, with Grimme's free-rotor entropy for soft modes, at 1 mol/L. Each state is the lowest arrangement that was found for it, with no symmetry number or entropy of conformers, so values are for one bond. Changes of conformer and of hydrogen bonds, the moves of protons away from an intermediate's centre or within the reactants' and products' complexes, and a metal's uptake of water are all taken to be fast.", "barriers_and_rates": "The barrier is the largest rise in free energy along the path, from the separate reactants, their complex, or any intermediate that is reached before that rise's top. B3LYP-D4, with estimated thermal terms, judges which minima off the path are so reached. But where such a minimum seemed deep enough to raise the barrier, and its way in lay within about 30 kJ/mol of that top, ωB97M-V at 25 °C settles it for all methods. Every method's barrier is along the path that is lowest by ωB97M-V, which needn't be its own lowest. Rates are Eyring's, with no tunnelling or recrossing. The continuum is that of pure water at 25 °C at every temperature, which is a rough stand-in for a hot or concentrated bath, and its own entropy is counted in the energy. Bringing molecules together costs a gas's entropy here, so a barrier from the separate reactants probably grows too fast with temperature, by roughly 15 kJ/mol in 100 K, and these rates give no reliable activation energy."}, "known_errors": "These calculations missed their check against measurements, in every method. On 31 measured rates of molecules in water, ωB97M-V's barriers are 13 kJ/mol (17%) off on average, which is over a hundredfold in rate. It orders 49 of 53 clearly different pairs of molecules' rates rightly, but its differences are about as far off as the measured ones are large. Against 19 etch rates of Si, Ge and their compounds, each taken as one site's barrier, it's 27 kJ/mol (30%) off, and orders only 16 of 21 clear pairs rightly, so it doesn't predict selectivities. Its 22 activation energies are 30 kJ/mol (51%) too low on average. No molecule tested an oxidation, fluoride's attack on Si, or any bond of Si or Ge but Si–O, and nothing tested HfO₂, ZrO₂, a low-k film or any III–V compound but AlN. For metals, ωB97M-V's barriers are 15 kJ/mol (29%) too low on average for eight exchanges on dissolved Al and Ga. Against nine etch rates of metals' oxides they are 44 (54%) too low, and order only 8 of 14 clear pairs rightly. In our own tests, three new searches in place of the one, with an earlier and less thorough way of following them up, moved 102 barriers by 4 kJ/mol (6%) on average, 13 of them by over 10, and by at most 26. Converging and vibrating the structures again in a triple-zeta basis on every atom moved 21 smaller cases' barriers by 1.2 kJ/mol (1.4%) on average, and by at most 4. The forces leave out the grid's response. Adding it, on a finer grid, moved 34 structures' free energies by 0.3 kJ/mol on average (0.4% of a typical barrier), and by at most 3.", "separate_reactants": {"about": "The zero of every level is the cluster alone at 1 mol/L, and the etchant together with its waters at 13.8 mol/L, which is pure water's 55.3 shared among such clusters, each in the continuum. Its metal has taken up no more water there, so the other levels include any that it then binds.", "cluster": {"centre": "Sn6", "centre's_charge": 1.98, "centre's_neighbours": [{"atoms": "Sn6–N5", "group": "NH(Sn), which leaves", "length_ang": 2.005, "bond_order": 0.8, "charge": -1.17, "hydrogen_bonds_accepted": 0}, {"atoms": "Sn6–O7", "group": "OH", "length_ang": 1.989, "bond_order": 0.69, "charge": -0.92, "hydrogen_bonds_accepted": 0, "angle_from_the_leaving_atom": 116}, {"atoms": "Sn6–O8", "group": "OH", "length_ang": 2.0, "bond_order": 0.65, "charge": -0.9, "hydrogen_bonds_accepted": 1, "angle_from_the_leaving_atom": 101}, {"atoms": "Sn6–O9", "group": "OH", "length_ang": 1.986, "bond_order": 0.69, "charge": -0.93, "hydrogen_bonds_accepted": 0, "angle_from_the_leaving_atom": 115}], "highest_filled_eV": -10.188, "lowest_empty_eV": -0.367, "imaginary_modes_counted_as_real_per_cm": ["10i"]}, "etchant_with_its_waters": {"molecules": "4 H₂O", "highest_filled_eV": -11.552}}, "mechanism": "hydrolysis, in which the metal's uptake of water isn't counted as a step of its own", "lowest_path_found": [{"point": "the reactants' complex", "molecules": "Sn₂H₁₅NO₁₀", "free_energy_at_25_C_kJ_per_mol": {"ωB97M-V": -107.5, "PBE0-D3(BJ)": -90.8, "r²SCAN-D4": -125.5, "LC-ωPBE-D3(BJ)": -103.6, "ωB97M-V in C-PCM": -111.4}, "energy_without_thermal_terms_by_ωB97M-V_kJ_per_mol": -177.1, "centre": "Sn6", "centre's_charge": 1.93, "centre's_neighbours": [{"atoms": "Sn6–N5", "group": "NH₂(Sn), which leaves", "length_ang": 2.185, "bond_order": 0.48, "charge": -0.95, "hydrogen_bonds_accepted": 0}, {"atoms": "Sn6–O7", "group": "OH₂", "length_ang": 2.339, "bond_order": 0.24, "charge": -0.71, "hydrogen_bonds_accepted": 0, "angle_from_the_leaving_atom": 82}, {"atoms": "Sn6–O8", "group": "OH", "length_ang": 2.071, "bond_order": 0.5, "charge": -0.89, "hydrogen_bonds_accepted": 1, "angle_from_the_leaving_atom": 93}, {"atoms": "Sn6–O9", "group": "OH", "length_ang": 2.039, "bond_order": 0.6, "charge": -0.96, "hydrogen_bonds_accepted": 0, "angle_from_the_leaving_atom": 169}, {"atoms": "Sn6–O10", "group": "OH", "length_ang": 2.042, "bond_order": 0.59, "charge": -0.97, "hydrogen_bonds_accepted": 0, "angle_from_the_leaving_atom": 87}, {"atoms": "Sn6–O11", "group": "OH", "length_ang": 2.064, "bond_order": 0.51, "charge": -0.89, "hydrogen_bonds_accepted": 1, "angle_from_the_leaving_atom": 85}], "imaginary_modes_counted_as_real_per_cm": ["79i"]}, {"point": "saddle 1", "what": "Between the two ends of its descents, Sn6–N5 breaks.", "unstable_mode_per_cm": "147i", "that_mode_mostly_changes": ["N5–Sn6"], "free_energy_at_25_C_kJ_per_mol": {"ωB97M-V": -38.2, "PBE0-D3(BJ)": -28.7, "r²SCAN-D4": -54.2, "LC-ωPBE-D3(BJ)": -32.9, "ωB97M-V in C-PCM": -40.3}, "energy_without_thermal_terms_by_ωB97M-V_kJ_per_mol": -115.4, "centre": "Sn6", "centre's_charge": 1.97, "centre's_neighbours": [{"atoms": "Sn6–N5", "group": "NH₂(Sn), which leaves", "length_ang": 3.203, "bond_order": 0.06, "charge": -0.99, "hydrogen_bonds_accepted": 1}, {"atoms": "Sn6–O7", "group": "OH", "length_ang": 2.03, "bond_order": 0.61, "charge": -0.96, "hydrogen_bonds_accepted": 0, "angle_from_the_leaving_atom": 83}, {"atoms": "Sn6–O8", "group": "OH", "length_ang": 2.006, "bond_order": 0.63, "charge": -0.9, "hydrogen_bonds_accepted": 1, "angle_from_the_leaving_atom": 64}, {"atoms": "Sn6–O9", "group": "OH", "length_ang": 2.024, "bond_order": 0.58, "charge": -0.87, "hydrogen_bonds_accepted": 1, "angle_from_the_leaving_atom": 74}, {"atoms": "Sn6–O10", "group": "OH₂", "length_ang": 2.214, "bond_order": 0.33, "charge": -0.73, "hydrogen_bonds_accepted": 0, "angle_from_the_leaving_atom": 93}, {"atoms": "Sn6–O11", "group": "OH", "length_ang": 2.0, "bond_order": 0.66, "charge": -0.94, "hydrogen_bonds_accepted": 0, "angle_from_the_leaving_atom": 173}]}, {"point": "the products' complex", "molecules": "SnH₁₀NO₅⁺ + SnH₅O₅⁻", "free_energy_at_25_C_kJ_per_mol": {"ωB97M-V": -110.9, "PBE0-D3(BJ)": -98.5, "r²SCAN-D4": -133.4, "LC-ωPBE-D3(BJ)": -109.1, "ωB97M-V in C-PCM": -117.7}, "energy_without_thermal_terms_by_ωB97M-V_kJ_per_mol": -185.0, "centre": "Sn6", "centre's_charge": 1.98, "centre's_neighbours": [{"atoms": "Sn6–N5", "group": "NH₃(Sn), which leaves", "length_ang": 6.186, "bond_order": 0, "charge": -0.79, "hydrogen_bonds_accepted": 0}, {"atoms": "Sn6–O7", "group": "OH", "length_ang": 2.025, "bond_order": 0.59, "charge": -0.92, "hydrogen_bonds_accepted": 1}, {"atoms": "Sn6–O8", "group": "OH", "length_ang": 2.037, "bond_order": 0.56, "charge": -0.88, "hydrogen_bonds_accepted": 1}, {"atoms": "Sn6–O9", "group": "OH", "length_ang": 2.011, "bond_order": 0.65, "charge": -0.95, "hydrogen_bonds_accepted": 0}, {"atoms": "Sn6–O10", "group": "OH", "length_ang": 2.048, "bond_order": 0.59, "charge": -0.97, "hydrogen_bonds_accepted": 0}, {"atoms": "Sn6–O11", "group": "OH", "length_ang": 2.073, "bond_order": 0.5, "charge": -0.88, "hydrogen_bonds_accepted": 1}]}], "barrier": {"at_25_C_kJ_per_mol": {"ωB97M-V": 69.3, "PBE0-D3(BJ)": 62.1, "r²SCAN-D4": 71.4, "LC-ωPBE-D3(BJ)": 70.6, "ωB97M-V in C-PCM": 71.1}, "range_over_the_methods_kJ_per_mol": 9.3, "that_range_as_percent_of_ωB97M-V's_barrier": 13, "by_ωB97M-V_it_runs": "from the reactants' complex to saddle 1", "its_parts_by_ωB97M-V_kJ_per_mol": {"energy_in_a_vacuum": 45.9, "the_continuum": 15.8, "zero_point_energy": 3.3, "thermal_enthalpy": -4.0, "minus_T_times_entropy": 8.3}, "the_same_rise_by_the_structures'_B3LYP-D4_kJ_per_mol": 62.9}, "rates": [{"celsius": 25, "barrier_by_ωB97M-V_kJ_per_mol": 69.3, "log10_of_the_rate_per_second_in_pure_water": {"ωB97M-V": 0.7, "PBE0-D3(BJ)": 1.9, "r²SCAN-D4": 0.3, "LC-ωPBE-D3(BJ)": 0.4, "ωB97M-V in C-PCM": 0.3}}, {"celsius": 80, "barrier_by_ωB97M-V_kJ_per_mol": 70.7, "log10_of_the_rate_per_second_in_pure_water": {"ωB97M-V": 2.4, "PBE0-D3(BJ)": 3.5, "r²SCAN-D4": 2.1, "LC-ωPBE-D3(BJ)": 2.2, "ωB97M-V in C-PCM": 2.1}}, {"celsius": 160, "barrier_by_ωB97M-V_kJ_per_mol": 72.9, "log10_of_the_rate_per_second_in_pure_water": {"ωB97M-V": 4.2, "PBE0-D3(BJ)": 5.0, "r²SCAN-D4": 3.9, "LC-ωPBE-D3(BJ)": 4.0, "ωB97M-V in C-PCM": 3.9}}], "net_reaction": {"about": "That bond's reaction with the neutral reagent, between separate molecules in the continuum with no explicit water, each at 1 mol/L but for water, which is pure. Against eight measured equilibria, ωB97M-V's net reactions are 28 kJ/mol (109%) too favourable for the four in which HF replaces a borate's OH, and 6 (47%) off on average for the rest.", "smiles": "O + [OH][Sn]([OH])([OH])[NH][Sn]([OH])([OH])[OH] >> [NH2][Sn]([OH])([OH])[OH] + [OH][Sn]([OH])([OH])[OH]", "free_energy_at_25_C_kJ_per_mol": {"ωB97M-V": -19.1, "PBE0-D3(BJ)": -17.5, "r²SCAN-D4": -23.2, "LC-ωPBE-D3(BJ)": -15.5, "CCSD(T)": -15.2, "ωB97M-V in C-PCM": -18.8}, "energy_without_thermal_terms_by_ωB97M-V_kJ_per_mol": 6.9}, "starts_in_the_search": 11734, "series": ["M(OH)₃–NHM(OH)₃, in which what changes is the element M", "Sn(OH)₃–NHSn(OH)₃ with each etchant"], "structures_ang": {"the separate cluster": ["O -0.736 1.825 3.026", "Sn -0.102 0.301 1.920", "O 1.157 -0.426 3.277", "O -1.590 -0.978 1.607", "N 0.667 0.799 0.124", "Sn 0.310 -0.106 -1.629", "O 0.042 1.099 -3.189", "O -1.360 -1.119 -1.200", "O 1.758 -1.321 -2.240", "H -1.366 2.384 2.542", "H 1.671 -1.172 2.925", "H -1.646 -1.169 0.642", "H 1.508 1.380 0.156", "H -0.626 1.781 -3.000", "H -1.480 -1.911 -1.749", "H 1.793 -1.369 -3.211"], "the reactants' complex": ["O 2.528 1.234 -2.707", "Sn 0.758 1.016 -1.725", "O -0.427 0.855 -3.377", "O 1.123 -1.174 -1.784", "N -0.859 0.503 -0.364", "Sn -0.801 -0.811 1.380", "O -2.158 0.870 2.276", "O 0.506 -2.129 0.461", "O -0.832 -1.721 3.204", "O -2.548 -1.607 0.683", "O 0.706 0.428 2.052", "O 0.366 2.978 -1.368", "O 2.119 1.000 0.035", "H 2.369 1.202 -3.663", "H -0.441 -0.058 -3.704", "H 2.043 -1.385 -2.017", "H -1.602 0.131 -0.966", "H -3.068 0.579 2.456", "H 0.130 -3.022 0.404", "H 1.069 3.537 -1.733", "H -1.221 1.403 -0.031", "H -2.900 -2.277 1.288", "H 1.161 0.062 2.826", "H 2.847 0.364 -0.058", "H -1.823 1.231 3.115", "H 1.630 0.766 0.915", "H 0.913 -1.647 -0.881", "H -1.585 -2.326 3.284"], "saddle 1": ["O 2.309 2.491 -1.983", "Sn 0.929 1.195 -1.337", "O -0.015 0.785 -3.106", "O 1.627 -0.707 -1.271", "N -0.687 1.601 -0.158", "Sn -0.882 -0.917 1.814", "O -2.163 0.279 2.839", "O -1.909 -1.078 0.098", "O 0.701 0.177 2.443", "O 0.698 -2.022 0.725", "O -1.037 -2.624 2.845", "O -1.246 -1.686 -2.607", "O 2.082 1.353 0.589", "H 2.213 2.621 -2.941", "H -0.604 1.505 -3.385", "H 1.342 -1.200 -2.058", "H -1.436 2.020 -0.716", "H -3.082 0.076 2.602", "H -1.962 -0.156 -0.219", "H -1.427 -1.600 -1.648", "H -0.460 2.261 0.590", "H 1.091 -1.511 -0.074", "H -1.671 -2.521 3.573", "H 1.607 0.870 1.347", "H -0.861 -0.812 -2.850", "H 2.987 1.004 0.552", "H 1.451 -2.280 1.282", "H 0.404 0.874 3.052"], "the products' complex": ["O 0.863 -0.042 1.475", "Sn 1.944 0.414 -0.156", "O 1.027 -1.183 -1.350", "O 0.255 1.684 -0.795", "N 2.674 2.187 0.980", "Sn -2.608 -0.900 0.060", "O -1.195 -1.902 1.109", "O -2.151 1.069 -0.189", "O -4.104 -1.855 -0.886", "O -3.837 -0.553 1.662", "O -1.468 -1.158 -1.651", "O 3.573 -0.742 0.223", "O 2.746 1.200 -1.842", "H 0.184 -0.736 1.307", "H 1.264 -2.068 -1.026", "H 0.253 1.887 -1.745", "H 2.123 3.024 0.763", "H -1.503 -2.067 2.015", "H -2.501 1.613 0.534", "H -0.014 -1.176 -1.466", "H 2.615 2.038 1.992", "H 3.472 0.641 -2.160", "H -1.728 -1.958 -2.135", "H -3.370 -0.069 2.360", "H 3.427 -1.277 1.019", "H -0.703 1.426 -0.534", "H 3.651 2.398 0.754", "H -4.889 -1.896 -0.317"]}, "run_times": ["search by a learned potential (OrbMol-v2) plus a model of solvation (28 atoms): 951 s on 32 vCPUs (Intel Xeon).", "convergence of saddles, with the descents to their ends, by B3LYP-D4 in C-PCM water, in PySCF (28 atoms): 816 s on 16 vCPUs (AMD EPYC).", "relaxation of the lowest candidates by B3LYP-D4 in C-PCM water, in PySCF, 5 runs (28 atoms): 243 to 649 s each on 16 vCPUs (AMD EPYC, Intel Xeon).", "search by a learned potential (OrbMol-v2) plus a model of solvation, 5 runs (12 to 28 atoms): 147 to 848 s each on 16 vCPUs (AMD EPYC, Intel Xeon).", "vibrations by B3LYP-D4 in C-PCM water, in PySCF, 3 runs (28 atoms): 780 to 977 s each on 32 vCPUs (AMD EPYC, Intel Xeon).", "def2-TZVPD single points in PySCF, in four functionals in SMD water, and in ωB97M-V also in C-PCM and a vacuum, 5 runs (28 atoms): 785 to 1,003 s each on 8 vCPUs (AMD EPYC, Intel Xeon).", "relaxation of the lowest candidates by B3LYP-D4 in C-PCM water, in PySCF (16 atoms): 393 s on 8 vCPUs (AMD EPYC).", "vibrations by B3LYP-D4 in C-PCM water, in PySCF (16 atoms): 296 s on 16 vCPUs (AMD EPYC).", "relaxation of the lowest candidates by B3LYP-D4 in C-PCM water, in PySCF, 4 runs (3 to 12 atoms): 17 to 133 s each on 4 vCPUs (AMD EPYC).", "vibrations by B3LYP-D4 in C-PCM water, in PySCF, 4 runs (3 to 12 atoms): 7 to 235 s each on 4 vCPUs (AMD EPYC, Intel Xeon).", "search by a learned potential (OrbMol-v2) plus a model of solvation, 3 runs (3 to 10 atoms): 10 to 267 s each on 4 vCPUs (AMD EPYC).", "def2-TZVPD single points in PySCF, in four functionals in SMD water, and in ωB97M-V also in C-PCM and a vacuum, 5 runs (3 to 16 atoms): 18 to 459 s each on 4 vCPUs (AMD EPYC, Intel Xeon)."]}